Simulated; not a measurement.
{"property": "hyperfine couplings of a paramagnetic defect, as ESR and ENDOR would see them", "host": "4H-SiC", "formula": "SiC", "defect": "Ru on a site of Si", "symbol": "Ru_Si", "charge": -1, "spin_S": "1/2", "lies_on": "the hexagonal site of Si", "method": "Every coupling is calculated by DFT, and not measured, in the plane-wave PAW program VASP 6.6.1 (a patched build), with the tensors as in Szász, Hornos, Marsman and Gali (Phys. Rev. B 88, 075202). Each is under its method's name: the screened hybrid HSE06; DD-PBE0, an unscreened hybrid with a share of 1/ε∞ = 0.151 of exact exchange (with ε∞ from r²SCAN in our DFT code); the meta-GGA r²SCAN; or the GGA PBEsol. With less exact exchange a trapped carrier tends to spread further. The cell has 160 sites, on r²SCAN's lattice from our DFT code, with the Γ point alone, a cutoff of 400 eV and the PAW files C, Ru_sv_GW and Si_GW. The starting structure and the spin came from an earlier search over sites, shapes and spins, in r²SCAN and HSE06 in our DFT code. That state was first relaxed more tightly in HSE06 in that program. HSE06 relaxed it at that spin, aiming at forces under 0.05 eV/Å. Each method was then made self-consistent at that one structure and spin, from HSE06's orbitals. To show the one k-point's error, which is probably smaller in the hybrids, PBEsol was also run on a 2×2×2 Monkhorst–Pack mesh. The contact term includes VASP's perturbative term for the core's polarisation at C and Ru, which VASP finds with a GGA's potential in every method. It leaves out the frozen core's polarisation at Si. The calculation is scalar-relativistic, with no spin–orbit coupling, and so has no g shift and no orbital term. It has no vibrations either. Nuclear spins, moments and abundances are from EasySpin's table, after Stone (IAEA INDC(NDS)-0658 and 0650).", "lab_check": "For transition-metal guests' own nuclei, the method missed its check against 28 measured couplings: HSE06's median error in a coupling's size was 39%, with 8 within 30%. DD-PBE0's was 39%, r²SCAN's 51% and PBEsol's 48%. Even the 16 d³ and d⁵ ions of V to Fe, which have little orbital moment, were all too small in size in HSE06, by 30 to 57%. The 5 d⁷ and d⁸ ions of Co, Ni and Cu, whose orbital term is left out, were all too large, by 15 to 216%. For nuclei other than transition-metal guests' own, the method passed its check against 73 measured couplings of 45 centres: HSE06's median error in a coupling's size was 7%, with 65 within 30%. DD-PBE0's was 7%, r²SCAN's 10% and PBEsol's 19%. HSE06's median error in 16 measured quadrupole couplings' sizes was 8%, and 58 of 71 centres had the point group of their source's model. Signs weren't checked, and many of the measured values were read from abstracts or from others' tables. Another 8 measured centres have no finished calculation.", "known_error": "In tests in HSE06 on a few centres, the largest coupling of the atom with the most spin changed by up to 7% in a cell twice as large (5 centres, in SiC, AlN, Si₃N₄ and HfO₂), by up to 3% with a higher cutoff and finer grids (9 centres), and by under 1% when relaxed further (10). In the first two of those tests, weaker couplings changed by up to 11% and 6%. All of those were at the Γ point. For five more centres in smaller cells of InGaZnO₄, In₂O₃ and ZnO, three of them at a mean-value point, the higher cutoff and finer grids changed none by over 4%. In narrower gaps the spin reaches further, and the errors are larger: for Se⁺ in Si, in PBEsol, 512 sites on a mesh changed the nearest Si's coupling by about 20%, and a weaker one by over a factor of two. Each PAW file was tested on a few small radicals or free ions, against all-electron X2C in PySCF in the same functional, with the coupling's operator by our own code. Each isotope below has VASP's error in a for the worst test with s-like spin, and for the worst with pure p or d spin, whose a comes from polarisation alone, where there was such a test. Those errors are percentages of the all-electron HSE06 value, and a positive one lies on the side away from zero. With p or d spin, much of r²SCAN's and PBEsol's difference from HSE06 in a is this error in the core's treatment, so b and the atoms' spins compare the functionals more fairly. The field gradients weren't tested in that way. Quadrupole couplings of B, Zn, Ga, Ge and In may be somewhat off. Searching 47 defects again, with three times the random moves, found a state that was over 0.1 eV lower at 5 of their 154 stable charges (3%), all in oxides.", "definitions": "Couplings are for H = S·A·I, with the state's whole spin S, and include the sign of the isotope's magnetic moment. The isotropic part a is the contact term. The axial part b is half of the dipolar principal value of largest size, so an axial tensor has a + 2b along its axis and a − b across it. At g = 2, 28.0 MHz splits a line by 1 mT. Vzz is the electric field gradient's principal value of largest size, and η is |Vxx − Vyy|/|Vzz|. In the methods other than HSE06, b and Vzz are from the principal values whose axes lie nearest to HSE06's. An atom's spin is the net spin, in electrons, of all the space that is nearer to it than to any other atom, so a vacancy's is shared among its neighbours. The parts by angular momentum are those within its PAW sphere, which misses much of a diffuse orbital and can take in some of a neighbour's. Places are in Å from the defect's middle. They and the axes are in the Cartesian frame of the primitive cell below. A small v is a vacancy.", "notes": ["Spin lies in the d shell of Ru. Except in high-spin d⁵ and octahedral d³, the missing orbital term can change its couplings by up to a factor of three, or even their sign.", "The quadrupole coupling of Ru may be somewhat off, through its PAW file."], "structure_in_HSE06": {"in_words": "One Ru lies on a 4-fold site of Si, with 4 C at 2.00 to 2.07 Å.", "atoms_as_element_x_y_z_spin": ["Ru 0.00 0.00 0.00 0.46", "C 0.00 1.87 -0.69 0.03", "C 1.62 -0.94 -0.69 0.03", "C -1.63 -0.94 -0.69 0.03", "C 0.00 0.00 2.07 0.08"]}, "spin_on_all_atoms_by_element": {"HSE06": {"C": 0.29, "Ru": 0.46, "Si": 0.25}, "DD-PBE0": {"C": 0.31, "Ru": 0.42, "Si": 0.27}, "r²SCAN": {"C": 0.32, "Ru": 0.42, "Si": 0.26}, "PBEsol": {"C": 0.36, "Ru": 0.34, "Si": 0.3}, "PBEsol on the mesh": {"C": 0.36, "Ru": 0.34, "Si": 0.31}}, "isotopes": {"¹⁰¹Ru": {"I": "5/2", "γ/2π_MHz/T": -2.195, "Q_barn": 0.46, "natural_abundance_percent": 17.06, "tests_on_radicals": {"with pure d spin": {"all_electron_a_in_HSE06_MHz": 149, "VASP's_error_percent": {"HSE06": 1, "r²SCAN": 4, "PBEsol": 0}}}}, "¹³C": {"I": "1/2", "γ/2π_MHz/T": 10.708, "natural_abundance_percent": 1.07, "tests_on_radicals": {"with s-like spin": {"all_electron_a_in_HSE06_MHz": 288, "VASP's_error_percent": {"HSE06": 1, "r²SCAN": 9, "PBEsol": 5}}, "with pure p spin": {"all_electron_a_in_HSE06_MHz": 83.2, "VASP's_error_percent": {"HSE06": 5, "r²SCAN": 40, "PBEsol": 19}}, "VASP's_error_in_b_in_HSE06_percent": 3}}, "²⁹Si": {"I": "1/2", "γ/2π_MHz/T": -8.465, "natural_abundance_percent": 4.6832, "tests_on_radicals": {"with s-like spin": {"all_electron_a_in_HSE06_MHz": -416, "VASP's_error_percent": {"HSE06": 1, "r²SCAN": -5, "PBEsol": 2}}, "with pure p spin": {"all_electron_a_in_HSE06_MHz": -145, "VASP's_error_percent": {"HSE06": 3, "r²SCAN": -15, "PBEsol": 8}}, "VASP's_error_in_b_in_HSE06_percent": -1}}}, "about_the_shells": "No symmetry was imposed on the runs. The approximate point group has those of the crystal's operations that keep the nearby atoms within 0.07 Å (0.2 Å in a flexible network, if its bonds match), and the main spins and their couplings within 15%, in HSE06 or on a mesh if one was run. Spins and tensors are averaged over it, since the supercell and its k-point often have less symmetry than the defect. Where they split like nuclei by more than that, the group found is too low. A shell is the nuclei of one element that lie about as far from the defect's middle and whose principal values match within about 5% of the largest, by symmetry or by chance. Its values are their mean, and its place, neighbours and axis are those of one of them. Only the defect's own atoms, those with the most spin and the most strongly coupled are given, and none that lies nearly as close to the defect's image in the next cell. The values are for one frozen structure, whose spin can be gathered on fewer atoms than ESR finds. A real centre that hops or tunnels between like distortions shows their average, and one on another of the host's sites may differ.", "approximate_point_group": "C3v", "shells": [{"nucleus": "¹⁰¹Ru", "count": 1, "role": "the defect's own and the one with the most spin in HSE06", "place_Å": "0.00 0.00 0.00", "neighbours": "4 C at 2.00 to 2.07 Å", "spin_on_each_atom": {"HSE06": 0.463, "DD-PBE0": 0.424, "r²SCAN": 0.421, "PBEsol": 0.343, "PBEsol on the mesh": 0.335}, "spin_in_its_sphere_in_HSE06": {"s": 0.002, "p": 0.03, "d": 0.354}, "isotropic_a_MHz": {"HSE06": 25.0, "DD-PBE0": 21.4, "r²SCAN": 31.3, "PBEsol": 8.34, "PBEsol on the mesh": 9.57}, "core's_part_of_a_in_HSE06_MHz": 10.2, "axial_b_MHz": {"HSE06": -30.9, "DD-PBE0": -29.5, "r²SCAN": -26.9, "PBEsol": -26.4, "PBEsol on the mesh": -24.9}, "principal_values_in_HSE06_MHz": [55.9, 55.9, -36.9], "axis_of_b_in_HSE06": "0.00 0.00 1.00", "quadrupole_coupling_eQVzz/h_MHz": {"HSE06": -243, "DD-PBE0": -229, "r²SCAN": -222, "PBEsol": -197, "PBEsol on the mesh": -189}, "η_in_HSE06": 0.0}, {"nucleus": "¹³C", "count": 1, "place_Å": "0.00 0.00 2.07", "from_the_nearest_atom_with_the_most_spin_Å": 2.07, "neighbours": "3 Si at 1.83 Å and 1 Ru at 2.07 Å", "spin_on_each_atom": {"HSE06": 0.075, "DD-PBE0": 0.079, "r²SCAN": 0.083, "PBEsol": 0.083, "PBEsol on the mesh": 0.083}, "spin_in_its_sphere_in_HSE06": {"s": 0.003, "p": 0.029}, "isotropic_a_MHz": {"HSE06": 16.6, "DD-PBE0": 15.8, "r²SCAN": 22.0, "PBEsol": 15.0, "PBEsol on the mesh": 15.1}, "core's_part_of_a_in_HSE06_MHz": -6.17, "axial_b_MHz": {"HSE06": 6.57, "DD-PBE0": 6.85, "r²SCAN": 7.81, "PBEsol": 6.91, "PBEsol on the mesh": 6.92}, "principal_values_in_HSE06_MHz": [29.8, 10.1, 10.1], "axis_of_b_in_HSE06": "0.00 0.00 1.00"}, {"nucleus": "²⁹Si", "count": 3, "place_Å": "-1.53 -0.89 -2.54", "from_the_nearest_atom_with_the_most_spin_Å": 3.09, "neighbours": "4 C at 1.85 to 1.90 Å", "spin_on_each_atom": {"HSE06": 0.037, "DD-PBE0": 0.038, "r²SCAN": 0.036, "PBEsol": 0.038, "PBEsol on the mesh": 0.036}, "spin_in_its_sphere_in_HSE06": {"s": 0.002, "p": 0.002, "d": 0.008}, "isotropic_a_MHz": {"HSE06": -20.5, "DD-PBE0": -20.2, "r²SCAN": -20.8, "PBEsol": -20.5, "PBEsol on the mesh": -18.5}, "axial_b_MHz": {"HSE06": -1.4, "DD-PBE0": -1.33, "r²SCAN": -1.46, "PBEsol": -1.12, "PBEsol on the mesh": -1.05}, "principal_values_in_HSE06_MHz": [-23.3, -19.5, -18.6], "axis_of_b_in_HSE06": "0.68 0.39 -0.62"}, {"nucleus": "¹³C", "count": 3, "place_Å": "3.09 -1.78 -3.17", "from_the_nearest_atom_with_the_most_spin_Å": 4.77, "neighbours": "4 Si at 1.88 to 1.90 Å", "spin_on_each_atom": {"HSE06": 0.017, "DD-PBE0": 0.017, "r²SCAN": 0.018, "PBEsol": 0.018, "PBEsol on the mesh": 0.016}, "spin_in_its_sphere_in_HSE06": {"s": 0.003, "p": 0.008}, "isotropic_a_MHz": {"HSE06": 18.5, "DD-PBE0": 19.1, "r²SCAN": 20.9, "PBEsol": 19.7, "PBEsol on the mesh": 18.5}, "core's_part_of_a_in_HSE06_MHz": -1.26, "axial_b_MHz": {"HSE06": 1.53, "DD-PBE0": 1.56, "r²SCAN": 1.62, "PBEsol": 1.59, "PBEsol on the mesh": 1.38}, "principal_values_in_HSE06_MHz": [21.6, 17.0, 17.0], "axis_of_b_in_HSE06": "0.66 -0.38 -0.64"}, {"nucleus": "¹³C", "count": 3, "place_Å": "-1.63 -0.94 -0.69", "from_the_nearest_atom_with_the_most_spin_Å": 2.0, "neighbours": "3 Si at 1.85 to 1.86 Å and 1 Ru at 2.00 Å", "spin_on_each_atom": {"HSE06": 0.03, "DD-PBE0": 0.032, "r²SCAN": 0.032, "PBEsol": 0.036, "PBEsol on the mesh": 0.034}, "spin_in_its_sphere_in_HSE06": {"s": -0.001, "p": 0.002}, "isotropic_a_MHz": {"HSE06": -9.53, "DD-PBE0": -8.4, "r²SCAN": -6.78, "PBEsol": -5.62, "PBEsol on the mesh": -5.64}, "core's_part_of_a_in_HSE06_MHz": -0.91, "axial_b_MHz": {"HSE06": 2.64, "DD-PBE0": 2.64, "r²SCAN": 2.74, "PBEsol": 2.56, "PBEsol on the mesh": 2.26}, "principal_values_in_HSE06_MHz": [-12.5, -11.8, -4.25], "axis_of_b_in_HSE06": "0.30 0.17 0.94"}, {"nucleus": "²⁹Si", "count": 6, "place_Å": "-3.09 -0.01 -0.01", "from_the_nearest_atom_with_the_most_spin_Å": 3.09, "neighbours": "4 C at 1.86 to 1.90 Å", "spin_on_each_atom": {"HSE06": 0.008, "DD-PBE0": 0.009, "r²SCAN": 0.009, "PBEsol": 0.01, "PBEsol on the mesh": 0.011}, "spin_in_its_sphere_in_HSE06": {"p": 0.002, "d": 0.001}, "isotropic_a_MHz": {"HSE06": -5.73, "DD-PBE0": -4.87, "r²SCAN": -6.75, "PBEsol": -2.82, "PBEsol on the mesh": -3.77}, "axial_b_MHz": {"HSE06": -0.66, "DD-PBE0": -0.68, "r²SCAN": -0.72, "PBEsol": -0.69, "PBEsol on the mesh": -0.68}, "principal_values_in_HSE06_MHz": [-7.05, -5.38, -4.75], "axis_of_b_in_HSE06": "-0.60 0.77 -0.21"}, {"nucleus": "¹³C", "count": 3, "place_Å": "0.00 -3.55 -0.63", "from_the_nearest_atom_with_the_most_spin_Å": 3.61, "neighbours": "4 Si at 1.88 to 1.89 Å", "spin_on_each_atom": {"HSE06": 0.001, "DD-PBE0": 0.001, "r²SCAN": 0.002, "PBEsol": 0.002, "PBEsol on the mesh": 0.003}, "spin_in_its_sphere_in_HSE06": {"s": 0.001}, "isotropic_a_MHz": {"HSE06": 6.29, "DD-PBE0": 7.82, "r²SCAN": 8.07, "PBEsol": 11.9, "PBEsol on the mesh": 11.3}, "core's_part_of_a_in_HSE06_MHz": 0.19, "axial_b_MHz": {"HSE06": 0.3, "DD-PBE0": 0.29, "r²SCAN": 0.27, "PBEsol": 0.26, "PBEsol on the mesh": 0.26}, "principal_values_in_HSE06_MHz": [6.89, 6.03, 5.94], "axis_of_b_in_HSE06": "0.00 1.00 0.04"}, {"nucleus": "¹³C", "count": 3, "place_Å": "0.00 1.79 4.43", "from_the_nearest_atom_with_the_most_spin_Å": 4.78, "neighbours": "4 Si at 1.87 to 1.90 Å", "spin_on_each_atom": {"HSE06": 0.005, "DD-PBE0": 0.005, "r²SCAN": 0.005, "PBEsol": 0.006, "PBEsol on the mesh": 0.006}, "spin_in_its_sphere_in_HSE06": {"s": 0.001, "p": 0.001}, "isotropic_a_MHz": {"PBEsol": 6.18, "PBEsol on the mesh": 4.13}, "core's_part_of_a_in_HSE06_MHz": -0.12, "axial_b_MHz": {"HSE06": 0.4, "DD-PBE0": 0.42, "r²SCAN": 0.43, "PBEsol": 0.49, "PBEsol on the mesh": 0.62}, "principal_values_in_HSE06_MHz": [6.87, 5.68, 5.68], "axis_of_b_in_HSE06": "0.00 0.25 0.97"}], "agreement_between_methods": {"about": "Each is against HSE06. The overlap is 1 − Σ|s − s′|/Σ(|s| + |s′|) over all atoms, and is 1 where their spins are the same. The counts and the mean are over the shells above that have a principal value of 5 MHz or more in HSE06, and the mean is of the changes' sizes, in the principal value whose axis lies nearest to that of HSE06's largest.", "DD-PBE0": {"overlap_of_the_atoms'_spins": 0.96, "shells_with_the_same_sign_of_a": "8 of 8", "same_strongest_shell": true, "mean_change_in_the_largest_principal_value_percent": 8}, "r²SCAN": {"overlap_of_the_atoms'_spins": 0.95, "shells_with_the_same_sign_of_a": "8 of 8", "same_strongest_shell": true, "mean_change_in_the_largest_principal_value_percent": 14}, "PBEsol": {"overlap_of_the_atoms'_spins": 0.88, "shells_with_the_same_sign_of_a": "8 of 8", "same_strongest_shell": true, "mean_change_in_the_largest_principal_value_percent": 27}}, "host_crystal": {"space_group": "P6_3mc", "primitive_cell_Å": ["3.0779 0.0000 0.0000", "-1.5390 2.6655 0.0000", "0.0000 0.0000 10.0772"], "supercell_matrix": [[0, 4, 0], [2, -1, -1], [-5, -2, 0]], "nearest_image_Å": 12.3}, "run_times": ["a rough start in PBEsol or PBEsol+U, an HSE06 relaxation, and the couplings in HSE06 and then in the three other methods, and in PBEsol on a mesh, in VASP (160 atoms): 5,346 s on 16 vCPUs (AMD EPYC)."]}